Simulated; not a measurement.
{"formula": "ScZr2Se", "space_group": "Cmcm", "property": "relaxed structure and formation energy", "method": {"name": "r²SCAN", "program": "dft", "known_error": "On compounds other than oxides and halides in our tests, it missed measured formation enthalpies by 0.06 eV per atom and volumes by 1.6% on average. Its competing phases and elements may have used any of our builds. Put on one zero, their energies agreed within 0.13 meV per atom in nine of ten, but about one magnetic run in fifty ended in another state."}, "notes": ["A learned potential took the relaxation's first steps, and DFT finished it. No distortion of lower symmetry was looked for, except any that an order of spins or orbitals brings, so the crystal may be unstable against one.", "The hull is built from a list of measured and predicted phases of these elements, in the same method. Most of those were relaxed by a learned potential and then loosely by DFT, which in a few left the potential's cell as it was.", "In our tests the cohesive energies of 22 transition metals missed by 0.4 eV per atom on average, and a compound carries its elements' errors in proportion.", "The states at the Fermi level are averaged over about 0.1 eV.", "Our list of phases has no other structure of this formula, so none was compared."], "caution": "Some of these results are doubtful; see the notes after them.", "values": {"formation_energy_eV_per_atom": -0.815, "energy_above_hull_meV_per_atom": 103, "cohesive_energy_eV_per_atom": 5.3, "band_gap_eV": 0.0, "states_at_fermi_level_per_eV_per_atom": 0.56, "unenhanced_sommerfeld_coefficient_mJ_per_K2_per_mol_of_atoms": 1.33, "density_g_per_cm3": 6.04, "volume_Å3_per_atom": 21.05, "magnetic_order": "antiferromagnetic", "kind_of_order_is_decided_in_this_method": false, "net_moment_μB_per_formula_unit": 0.0, "dimensions_of_bonding": 3, "is_polar": false, "nearest_neighbours_Å": {"Zr–Se": 2.78, "Sc–Se": 2.83}, "neighbours": {"Sc": "3 Se (2 at 2.83 and 1 at 3.08 Å), 10 Zr (4 at 3.23, 4 at 3.33 and 2 at 3.73 Å) and 2 Sc at 3.51 Å", "Zr": "3 Se (2 at 2.78 and 1 at 3.00 Å), 5 Zr (1 at 2.92, 2 at 3.11 and 2 at 3.51 Å) and 5 Sc (2 at 3.23, 2 at 3.33 and 1 at 3.73 Å)", "Se": "6 Zr (4 at 2.78 and 2 at 3.00 Å) and 3 Sc (2 at 2.83 and 1 at 3.08 Å)"}, "lowest_mixture_of_other_formulas": [{"formula": "ScSe", "space_group": "P6_3/mmc", "share_of_atoms": 0.5, "formation_energy_eV_per_atom": -1.836, "structure_is_by_analogy": true}, {"formula": "Zr", "share_of_atoms": 0.5}], "energy_above_that_mixture_meV_per_atom": 103}, "structure": {"cell": {"a": 3.514, "b": 10.597, "c": 9.043}, "sites": [["Sc", "4c", 0, 0.0638, 0.25], ["Zr", "8f", 0, 0.3662, 0.0388], ["Se", "4c", 0, 0.7727, 0.25]], "relaxed_in": "r²SCAN", "before_relaxation": {"source": "a calculated one from the Alexandria database", "space_group": "Cmcm", "cell": {"a": 3.513, "b": 10.615, "c": 9.064}, "sites": [["Sc", "4c", 0, 0.0622, 0.25], ["Zr", "8f", 0, 0.3665, 0.0395], ["Se", "4c", 0, 0.7715, 0.25]]}}, "notes_on_the_results": {"notes": ["Through its 3 Se, Sc shares edges with 2 Zr, and corners with 6 Sc (Sc–Se–Sc 77 to 142°) and 14 Zr. Through its 3 Se, Zr shares edges with 1 Sc and 3 Zr, and corners with 7 Sc and 9 Zr (Zr–Se–Zr 78 to 141°).", "The formation energy is relative to hcp Sc (ferromagnetic in r²SCAN, unlike the real metal; the moments lower that metal by about 40 meV per Sc atom), ω-Zr (lower in r²SCAN than its usual form) and trigonal Se.", "The ScSe in the mixture lies 33 meV per atom below a measured form, which is in space group Fm-3m (COD 1537916).", "The magnetic order is undecided, since the lowest states are too close to rank with confidence. Only some starts reach its moments, and DFT often gives such a metal moments that the real one lacks, so this one's may not be real."]}, "run_times": {"relaxation_and_ground_state": ["The learned potential PET-MAD, first guess at the structure, which DFT may not use (8 atoms): 11 s on 4 vCPUs (Intel Xeon).", "r²SCAN single point, 6 runs (8 atoms): from 12 s (192 k-points, light settings) to 27 s (192 k-points, spin-polarised, light settings) on 4 vCPUs, summing to 2.0 min.", "r²SCAN single point, 12 runs (spin-polarised): from 12 s to 43 s (both of those: 16 atoms, 96 k-points, light settings) on 16 vCPUs (AMD EPYC), summing to 4.3 min.", "r²SCAN relaxation, 4 runs (spin-polarised): from 30 s (8 atoms, 240 k-points, 10 steps) to 87 s (16 atoms, 120 k-points, 5 steps) on 16 vCPUs, summing to 3.8 min.", "r²SCAN single point with band energies (16 atoms, 288 k-points, bands at 228 k-points, spin-polarised): 4.5 min on 16 vCPUs (AMD EPYC).", "Together these used 3.5 vCPU-hours."]}}